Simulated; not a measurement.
{"formula": "AgNiAuF6", "space_group": "P-31c", "property": "magnetic ordering temperature, exchange couplings and magnons", "method": {"name": "r²SCAN+U (U = 2.4 eV on Ni) fit to collinear orders' energies, with a classical Monte Carlo", "program": "The DFT code and UppASD 6.0.2", "known_error": "On oxides and fluorides with a U it was mostly too low, and came within a quarter of the measured ordering temperature for 7 of 9 in our first test but only 1 of 11 in a second, where it gave 0.1 to 2 times the measured one, and it was far too high for a ferromagnetic iodide."}, "notes": ["The couplings are from the energies of collinear orders, with the relaxed crystal held. 15 runs were made, in cells of up to 36 atoms. The k-meshes have 45 to 75 points.", "The Curie–Weiss temperature is much rougher than an ordering temperature, and can have the wrong sign where couplings compete.", "With the same couplings, quantum spins S would have mean-field and Curie–Weiss temperatures (S + 1)/S times as large as these classical ones.", "With a U the couplings and magnons may still be too strong. Classical spins order too low, which can hide that in the temperature.", "The values leave out spin–orbit coupling.", "The remaining notes are on the crystal's structure and ground state.", "r²SCAN+U can choose the wrong magnetic order, or give one to a crystal that really has none."], "caution": "Some of these results are doubtful; see the notes after them.", "structure": {"cell": {"a": 5.483, "c": 9.838}, "sites": [["Ag", "2b", 0, 0, 0], ["Ni", "2c", "1/3", "2/3", 0.25], ["Au", "2d", "2/3", "1/3", 0.25], ["F", "12i", 0.0188, 0.3633, 0.1394]], "relaxed_in": "r²SCAN+U (U = 2.4 eV on Ni)", "starting_structure": "a calculated one from the Alexandria database"}, "values": {"neel_temperature_K": null}, "ground_state": {"method": "r²SCAN+U", "program": "dft", "energy_above_hull_meV_per_atom": 162, "magnetic_order": "antiferromagnetic"}, "notes_on_the_results": {"notes": ["The fit is too poor for any of the figures below to be given as a value. Such a misfit comes from couplings of more than two spins, from orbitals that are filled differently in different orders, or from longer couplings than could be fitted.", "They are fitted to E = −Σ J e·e over pairs of unit vectors, so a positive J favours parallel spins. There are 7 couplings, out to 6.3 Å, which take in those of longer bonds. Of the couplings, 4 are too small to tell from none, and taken as none. The fit misses the energies by 1.1 meV per spin, where those energies span 7.2 meV per spin. The spins are Ni 2.0 and Au 2.0 μB, by the orders' net moments.", "The chief couplings in meV, each with the first atom's number of such neighbours and how their spins lie: Ni–Au +1.45 (3 at 3.17 Å, parallel), −0.60 (3 at 6.33 Å, parallel); Au–Au −1.21 (6 at 5.85 Å, opposed).", "All of one atom's couplings add up to: Ni +2.57, Au +9.83 meV. In such a sum each counts as positive where it favours this order. In the model, parallel spins lie 3.6 meV per spin above this order, with the structure held.", "In the model this order is stable against every small turn, so no spiral, canting or other order lies lower.", "In a classical Monte Carlo (UppASD) it orders at 19 K, against 31 K in mean field. Near its ordering temperature its more weakly coupled spins have lost most of their order, which loosens the ties among the rest. So that temperature is from a second Monte Carlo, on a larger sample that is shaped for the stiffness left there. It is only an estimate, and may be the temperature at which the order spreads across one of that sample's layers. The Curie–Weiss temperature is −4.1 K for these classical spins.", "Magnons, by UppASD's linear spin-wave theory without anisotropy: their band is 11 meV wide, and long waves travel at 1.7 km/s in the fastest direction and 0.38 in the slowest.", "The remaining notes are on the crystal's structure and ground state.", "The crystal has moments on Au, which has no U, and in our tests on such compounds the gap in r²SCAN+U was typically a third of HSE06's."]}, "run_times": {"this_property": ["r²SCAN+U single point, 6 runs (18 atoms, 75 k-points, spin-polarised): 24 to 43 s each on 4 vCPUs (AMD EPYC), summing to 3.5 min.", "r²SCAN+U single point, 9 runs (36 atoms, 45 k-points, spin-polarised): 28 to 68 s each on 16 vCPUs (AMD EPYC), summing to 6.0 min.", "UppASD, classical Heisenberg Monte Carlo temperature scan with the model's ground state and spin waves (4 spins and 18 couplings per cell, supercells of some thousands of spins): 32 s on 16 vCPUs (AMD EPYC).", "UppASD, classical Heisenberg Monte Carlo temperature scan on a larger sample (a supercell of some tens of thousands of spins): 3.6 min on 16 vCPUs (AMD EPYC).", "Together these used 3.0 vCPU-hours."]}}